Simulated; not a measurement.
{"formula": "TiP2O7", "space_group": "P2_1/c", "property": "refractive index and optical absorption", "method": {"name": "r²SCAN by independent particles, moved to HSE06's gap, without excitons, local fields, phonons or spin–orbit coupling", "program": "dft", "known_error": "In our tests on 54 crystals with direct gaps over 1.2 eV, it missed the refractive index measured below the gap by 3% on average, while Abbe numbers were about a quarter too high, and absorption near the edge was often only half the measured."}, "notes": ["The onsets share the error of HSE06's gap. In our tests on 35 oxides of early transition metals to which it gave over 4 eV, HSE06's gap was always wider than the measured one, mostly an edge of absorption, by 1.0 eV on average.", "The remaining notes are on the crystal's structure and ground state.", "In a wide-gap oxide of Ti, V, Nb, Ta, Mo or W, the gap in r²SCAN is typically 0 to 15% below the measured edge of absorption, by our tests."], "structure": {"cell": {"a": 8.732, "b": 5.174, "c": 13.215, "beta": 116.49}, "sites": [["Ti", "4e", 0.2282, 0.248, 0.465], ["P", "4e", 0.1851, 0.7367, 0.6155], ["P", "4e", 0.3394, 0.7401, 0.8618], ["O", "4e", 0.017, 0.7337, 0.1223], ["O", "4e", 0.2054, 0.032, 0.0779], ["O", "4e", 0.2162, 0.5558, 0.0467], ["O", "4e", 0.2367, 0.5437, 0.3799], ["O", "4e", 0.261, 0.0232, 0.3589], ["O", "4e", 0.3337, 0.7206, 0.2406], ["O", "4e", 0.4739, 0.2431, 0.0556]], "relaxed_in": "r²SCAN", "starting_structure": "a calculated one from the Materials Project"}, "values": {"refractive_index_at_long_wavelengths": 1.75, "electronic_permittivity": 3.08, "refractive_index_at_589_nm": 1.8, "refractive_index_at_589_nm_by_polarisation": {"perpendicular to the ab plane": 1.74, "along a": 1.82, "along b": 1.83}, "birefringence_at_long_wavelengths": 0.074, "birefringence_at_589_nm": 0.088, "abbe_number": 25, "onset_of_direct_absorption_at_1_per_μm_eV": 4.67, "onset_above_band_gap_eV": 0.24, "onset_of_direct_absorption_at_10_per_μm_eV": 4.89, "direct_absorption_at_589_nm_per_μm": 0, "efficiency_of_an_ideal_solar_cell_0.5_μm_thick_by_direct_absorption_percent": 0.0}, "ground_state": {"method": "r²SCAN", "program": "dft", "energy_above_hull_meV_per_atom": 0, "magnetic_order": "none"}, "notes_on_the_results": {"notes": ["Every transition is moved up by 1.30 eV, which makes the least direct gap 4.43 eV, as in HSE06. That is also its band gap.", "The transition across r²SCAN's least direct gap, at Γ, is forbidden or nearly so: its Kane energy 2|p|²/m is under 0.01 eV. The first transition at that point whose mean Kane energy is 1 eV or more lies 0.49 eV higher.", "Some polarisation reaches 1 per μm at 4.62 eV, and at 4.77 eV all of them do, a spread of 0.15 eV. The first polarisation lies along b and the last nearly perpendicular to the ab plane, 90° apart.", "Up to 11 eV, the mean ε₂, smoothed by 0.1 eV, has peaks of 4.6 at 5.5 eV, 1.2 at 7.7 eV, 2.0 at 9.0 eV and 1.6 at 10.3 eV."]}, "run_times": {"this_property": ["HSE06 single point with band energies (40 atoms, 12 k-points, bands at 7 k-points): 34 s on 16 vCPUs (AMD EPYC).", "r²SCAN single point with independent-particle optics (40 atoms, 36 k-points, 18-point k-mesh for the optics, 264 bands, k·p interpolation between the k-points): 45 s on 16 vCPUs (AMD EPYC).", "r²SCAN single point with independent-particle optics (40 atoms, 36 k-points, 1 k-point for the optics, 82 empty bands): 22 s on 16 vCPUs (AMD EPYC).", "Together these used 27 vCPU-minutes."]}}